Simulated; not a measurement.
{"formula": "SnS2", "space_group": "R-3m", "property": "band gap", "method": {"name": "HSE06, without phonons or spin–orbit coupling, but for the values that name the coupling", "program": "dft", "known_error": "In our tests on 150 semiconductors to which it gave 1 to 4 eV, HSE06 missed the measured gap by 0.3 eV on average, and was up to about 1 eV too narrow in ionic ones."}, "notes": ["HSE06's band edges were sought on its k-mesh, at points where the ground state's bands lie at or near their edges, and where its own levels pointed to a narrower gap. So a place that symmetry doesn't fix is usually taken from those bands, and is only rough.", "The change that spin–orbit coupling makes to the gap is from HSE06 made self-consistent with it.", "Coordinates of k are in the reciprocal axes of the conventional cell.", "The remaining notes are on the crystal's structure and ground state.", "A crystal with this formula and space group has been made, but this one began from another, predicted structure, and needn't have the same arrangement of atoms."], "structure": {"cell": {"a": 3.661, "c": 35.928}, "sites": [["Sn", "6c", 0, 0, 0.0829], ["S", "6c", 0, 0, 0.2097], ["S", "6c", 0, 0, 0.3755]], "relaxed_in": "r²SCAN+rVV10", "starting_structure": "a calculated one from the Open Quantum Materials Database"}, "values": {"band_gap_eV": 2.17, "gap_type": "indirect", "valence_top_at": "near k = (0.11, 0.11, 0)", "conduction_bottom_at": "zone-boundary point k = (0.5, 0, 0.5)", "least_direct_gap_eV": 2.48, "least_direct_gap_at": "near k = (0, 0.47, 0.39)", "band_gap_with_spin_orbit_eV": 2.17, "least_direct_gap_with_spin_orbit_eV": 2.48}, "measured": ["Measured on SnS2 (P-3m1): band gap 2.2 eV (298 K, direct).", "Measured on SnS2 (CdI2 type, berndtite, P-3m1): band gap 2.2 eV.", "Measured on SnS2 (P-3m1): band gap 2.31 eV.", "Measured on SnS2 (P-3m1): smallest direct gap 2.88 eV (optical measurement).", "Measured on SnS2 (CdI2 type (C6), P-3m1): smallest direct gap 2.88 eV (direct transition, optical absorption).", "Measured on SnS2 (CdI2 type, P-3m1): smallest direct gap 2.88 eV (single crystal, forbidden direct transitions, optical absorption)."], "ground_state": {"method": "r²SCAN+rVV10", "program": "dft", "energy_above_hull_meV_per_atom": 0, "band_gap_eV": 1.59, "band_gap_with_spin_orbit_eV": 1.59, "magnetic_order": "none"}, "run_times": {"this_property": ["HSE06 single point with band energies, 2 runs (6 atoms): 8 s (49 k-points, bands at 3 k-points) and 14 s (100 k-points, bands at 4 k-points) on 16 vCPUs (AMD EPYC).", "HSE06+SOC single point with band energies (6 atoms, 49 k-points, bands at 3 k-points): 57 s on 16 vCPUs (AMD EPYC).", "Together these used 21 vCPU-minutes."]}}